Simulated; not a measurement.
{"formula": "PrBiCu2O2Se2", "space_group": "P4mm", "property": "refractive index and optical absorption", "method": {"name": "r²SCAN by independent particles, moved to HSE06's gap, without excitons, local fields, phonons or spin–orbit coupling", "program": "Our DFT code (and our DFT code for the ground state's spin–orbit coupling)", "known_error": "In our test on PbTe, whose gap spin–orbit coupling nearly closes, this method falsely made it a solar cell of 28% efficiency."}, "notes": ["The remaining notes are on the crystal's structure and ground state.", "Pr is calculated as trivalent, with its 4f electrons held in the core, so their moment and levels are left out. Its PAW file is pslibrary's, regenerated with an added f projector that was set by agreement with VASP.", "Pr's filled 4f level can really lie above the anions' bands, and narrow the gap greatly.", "The ground state's two gaps alone don't show whether spin–orbit coupling has inverted the bands.", "r²SCAN puts Cu's and Ag's filled d levels too high, so such a compound's gap is typically 0.6 to 1.1 eV too narrow, and can close.", "With spin–orbit coupling a gap in r²SCAN is usually too narrow, unless the bands are inverted, so it needn't be nearer the real one than the gap without."], "caution": "Some of these results are doubtful; see the notes after them.", "structure": {"cell": {"a": 3.973, "c": 8.911}, "sites": [["Pr", "1a", 0, 0, 0], ["Bi", "1b", 0.5, 0.5, 0.2786], ["Cu", "2c", 0.5, 0, 0.6496], ["O", "2c", 0.5, 0, 0.1487], ["Se", "1a", 0, 0, 0.4852], ["Se", "1b", 0.5, 0.5, 0.8264]], "relaxed_in": "r²SCAN", "starting_structure": "a calculated one from the Open Quantum Materials Database"}, "values": {"refractive_index_at_long_wavelengths": 2.98, "electronic_permittivity": 8.89, "refractive_index_at_589_nm": 3.27, "refractive_index_at_589_nm_by_polarisation": {"across c": 3.23, "along c": 3.33}, "birefringence_at_long_wavelengths": 0.124, "birefringence_at_589_nm": 0.096, "abbe_number": null, "onset_of_direct_absorption_at_1_per_μm_eV": 1.19, "onset_above_band_gap_eV": 0.05, "onset_of_direct_absorption_at_10_per_μm_eV": 2.56, "direct_absorption_at_589_nm_per_μm": 4.5, "efficiency_of_an_ideal_solar_cell_0.5_μm_thick_by_direct_absorption_percent": 31.0}, "ground_state": {"method": "r²SCAN", "program": "Our DFT code, and our DFT code for spin–orbit coupling", "energy_above_hull_meV_per_atom": 0, "magnetic_order_without_4f_moments": "none"}, "notes_on_the_results": {"notes": ["Spin–orbit coupling takes much of r²SCAN's gap, so this spectrum, which lacks it, may be far from the real one.", "Every transition is moved up by 0.59 eV, which makes the least direct gap 1.17 eV, as in HSE06. The band gap in HSE06 is 1.14 eV, and without phonons nothing is absorbed between the two.", "The transition across r²SCAN's least direct gap, at Z, is allowed: its Kane energy 2|p|²/m is 1.44 eV, as a mean over polarisations (2.2 across c and 0.00 along c). That is summed over the 2 transitions within about 0.03 eV of the lowest.", "Some polarisation reaches 1 per μm at 1.18 eV, and at 1.65 eV all of them do, a spread of 0.47 eV. By axis, it is first reached at 1.18 eV across c and 1.65 eV along c.", "Up to 8 eV, the mean ε₂, smoothed by 0.1 eV, has peaks of 1.6 at 1.5 eV, 8.7 at 3.2 eV, 8.7 at 4.5 eV and 12 at 6.6 eV.", "Light of 589 nm lies above the direct gap, so the index there is the real part of a complex one, which we haven't tested and which can change fast with the wavelength. The mean index rises by 0.3209 from 656 to 486 nm, for an Abbe number of 7.1, which doesn't count, since the crystal absorbs at or near those wavelengths.", "The mean indices, the absorption, its onsets and the efficiency are from n and k averaged over the three principal polarisations, whose permittivities are the eigenvalues of the complex tensor. The electronic permittivity is the mean of those eigenvalues in the static limit, and so needn't be the mean index squared. At 589 nm the three polarisations have indices of 3.23, 3.23 and 3.33, and coefficients 4πk/λ of 4.3, 4.3 and 4.9 per μm. Where the polarisations differ much, a real film or powder can be far from their mean, depending on its grains' size and orientation.", "Sunlight (AM1.5G) offers 42.9 mA/cm² above the band gap of 1.14 eV, of which a film 500 nm thick on a mirror, with no reflection at its front, absorbs 39.8. With only the radiative loss of a perfect absorber with that gap, a film's efficiency would be 31.0%. That is as uncertain as the absorption near the edge.", "The shift exceeds the gap that it corrects, so the strength of the absorption near the edge is uncertain. With Bi, spin–orbit coupling could lower the edge by anything from almost nothing to about 1.2 eV, and no value from this spectrum is corrected for that. If p, d or f levels of Bi form a band edge, spin–orbit coupling mixes them, which can shrink the spread between polarisations. The 4f electrons of Pr are held in the core, so every transition from or to them is missing, and the real crystal can absorb light below these onsets.", "Spin–orbit coupling, which is left out, may take much of so narrow a gap or invert it, which would make this spectrum's edge false.", "The onsets share the error of HSE06's gap. We have no test on a narrow gap among heavy atoms with 4f electrons in the core, and in our tests on 56 compounds of Tl, Pb or Bi, HSE06 without spin–orbit coupling missed the measured gap by 0.5 eV on average, and was usually too wide.", "The remaining notes are on the crystal's structure and ground state.", "The earlier builds can't add it with PAW files that hold 4f electrons in the core. The two runs' gaps are 0.31 eV with the coupling and 0.55 eV without it."]}, "run_times": {"this_property": ["Our DFT code, HSE06 single point with band energies (8 atoms, 147 k-points, bands at 3 k-points): 1.7 min on 16 vCPUs (Intel Xeon).", "Our DFT code, r²SCAN single point with independent-particle optics (8 atoms, 256 k-points, 128-point k-mesh for the optics, 88 bands, k·p interpolation between the k-points): 66 s on 4 vCPUs (Intel Xeon).", "Our DFT code, r²SCAN single point with independent-particle optics (8 atoms, 256 k-points, 1 k-point for the optics, 17 empty bands): 46 s on 4 vCPUs (Intel Xeon).", "Together these used 35 vCPU-minutes."]}}